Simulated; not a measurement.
{"formula": "YRh3B", "space_group": "Pm-3m", "property": "magnetic moments under pressure", "method": {"name": "r²SCAN, from cells of slightly less and more volume with the shape and atoms relaxed, at 0 K", "program": "dft", "known_error": "In our tests of r²SCAN on three strongly magnetic metals, the net moment's fall with pressure was within 12% of the measured one in two of them, but three times too small in YFe₂, and in 29 crystals whose d ln m/d ln V was 1 or more, another meta-GGA found no magnetic order in half, and typically differed by a factor of two in the rest."}, "caution": "The crystal's structure or ground state is in some doubt; see the notes after the results.", "structure": {"cell": {"a": 4.175}, "sites": [["Y", "1a", 0, 0, 0], ["Rh", "3c", 0, 0.5, 0.5], ["B", "1b", 0.5, 0.5, 0.5]], "relaxed_in": "r²SCAN", "starting_structure": "a measured one from the Crystallography Open Database"}, "values": {"log_moment_slope_with_log_volume": 6.39, "hydrostatic_bulk_modulus_GPa": 195}, "ground_state": {"method": "r²SCAN", "program": "dft", "energy_above_hull_meV_per_atom": 0, "magnetic_order": "ferromagnetic", "kind_of_order_is_decided_in_this_method": false}, "notes_on_the_results": {"notes": ["With 2% less and more volume (steps of 0.02 in ln V), and the shape and atoms relaxed, in the same magnetic order, the pressure changes by +4.07 and −3.71 GPa, which is a bulk modulus of 195 GPa.", "The integral of the spin density's size, which is 0.16 μB per atom, changes by −12.78% when squeezed and by +12.80% when stretched, so d ln m/d ln V is 6.39. The net moment changes by −0.063 and +0.062 μB per formula unit.", "The remaining notes are on the crystal's structure and ground state.", "The magnetic order is undecided, since the lowest states are too close to rank with confidence. DFT often gives a metal weak moments that the real one lacks, so this one's may not be real."]}, "run_times": {"this_property": ["r²SCAN relaxation in a fixed cell, 3 runs (5 atoms, 1,372 k-points, spin-polarised, 1 step): 7 to 9 s each on 16 vCPUs (AMD EPYC), summing to 25 s."]}}